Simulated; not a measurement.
{"formula": "GeS", "space_group": "P2_1/m", "property": "lattice thermal conductivity", "of": {"temperature_K": 600}, "method": {"name": "the phonons' Boltzmann equation with three-phonon, four-phonon and isotope scattering, and wave-like tunnelling between branches, on forces from r²SCAN+rVV10", "program": "The DFT code, phono3py 4.13 and FourPhonon 1.3, with our own scripts for the force constants", "known_error": "In our test of r²SCAN+rVV10 near 300 K on 14 crystals of layers or chains, and none of molecules, it was typically a factor of 1.4 from the measured value, and mostly too high."}, "notes": ["The conductivity is a mean over directions, for the perfect lattice as it is at 0 K, whether or not that survives to this temperature.", "The force constants were fitted to the forces in 192 randomly displaced supercells, with Born charges found by perturbation theory with r²SCAN.", "Across weak bonds the value is the least sure: in three layered crystals, other random supercells moved it by 11 to 24%, and the ratio of the best direction to the worst by up to 37%.", "The strongest bonds set the cubic forces' share, which says little of a loosely held atom.", "The carriers' medians are weighted by the heat that each mode carries, and that of the free path needn't be the product of the other two. These medians follow whichever modes still carry the heat, so more scattering can raise them.", "The carriers' speed along a direction is only its part that way, and the figures that name no direction are of the mean.", "Branches are counted from the lowest at each wavevector.", "The phonons' mesh has 3,705 wavevectors, and a listed mode's share of the heat is that of all its equivalent wavevectors together. The modes nearest Γ also stand for the longer waves that the mesh misses, so their shares, and those of the lowest frequencies, depend on the mesh.", "Tunnelling between branches is in the conductivity, and is left out of the shares of the heat and of the medians.", "The grains' walls are taken to scatter every phonon. The values by axis within one grain have the bulk crystal's tunnelling.", "Wavevectors q are in the reciprocal axes of the conventional cell."], "caution": "Some of these results are doubtful; see the notes after them.", "values": {"conductivity_W_per_m_K": 2.1, "conductivity_by_axis_W_per_m_K": {"a": 1.7, "b": 3.7, "c": 1.1}, "principal_conductivities_W_per_m_K": [0.9, 1.7, 3.7], "isotopically_pure_conductivity_W_per_m_K": 2.1, "conductivity_in_100_nm_grains_W_per_m_K": 1.8, "conductivity_by_axis_within_one_100_nm_grain_W_per_m_K": {"a": 1.4, "b": 3.3, "c": 0.82}, "frequency_below_which_heat_is_carried_in_100_nm_grains_cm-1": {"50%": 59, "90%": 163}, "percent_of_heat_by_the_lowest_three_branches_in_100_nm_grains": 74, "lattice_thermal_diffusivity_mm2_per_s": 1.1, "isochoric_heat_capacity_MJ_per_m3_K": 1.88, "heat_carriers": {"median_free_path_nm": 8.9, "median_speed_km_per_s": 2.1, "median_lifetime_ps": 4.3, "percent_of_heat_capacity_that_carries_half_the_heat": 2.7}, "heat_carriers_along_the_best_direction": {"median_speed_km_per_s": 2.0, "median_lifetime_ps": 2.9, "percent_of_heat_capacity_that_carries_half_the_heat": 3.1}, "heat_carriers_along_the_worst_direction": {"median_speed_km_per_s": 1.4, "median_lifetime_ps": 11, "percent_of_heat_capacity_that_carries_half_the_heat": 0.25}, "frequency_below_which_heat_is_carried_cm-1": {"50%": 51, "90%": 137}, "percent_of_heat_by_frequency_cm-1": {"0 to 25": 20, "25 to 50": 29, "50 to 75": 21, "75 to 100": 7, "100 to 125": 11, "125 to 150": 3, "150 to 175": 1, "175 to 200": 0, "200 to 225": 2, "225 to 250": 2, "over 250": 4}, "percent_of_heat_by_branch": {"1": 29, "2": 25, "3": 24, "4": 8, "5": 5, "6": 0, "7 to 12": 8}, "modes_that_carry_the_most_heat": [{"branch": 3, "at": "q = (0, 1/19, 1/13)", "equivalent_wavevectors": 4, "frequency_cm-1": 27, "speed_km_per_s": 4.7, "lifetime_ps": 21, "percent_of_heat": 1.9}, {"branch": 3, "at": "q = (0, 1/19, 0)", "equivalent_wavevectors": 2, "frequency_cm-1": 25, "speed_km_per_s": 5.1, "lifetime_ps": 23, "percent_of_heat": 1.5}, {"branch": 2, "at": "q = (0, 0, 1/13)", "equivalent_wavevectors": 2, "frequency_cm-1": 10, "speed_km_per_s": 2.4, "lifetime_ps": 110, "percent_of_heat": 1.5}, {"branch": 1, "at": "q = (1/15, 0, 0)", "equivalent_wavevectors": 2, "frequency_cm-1": 10, "speed_km_per_s": 1.9, "lifetime_ps": 160, "percent_of_heat": 1.4}, {"branch": 1, "at": "q = (0, 0, 1/13)", "equivalent_wavevectors": 2, "frequency_cm-1": 8, "speed_km_per_s": 1.6, "lifetime_ps": 170, "percent_of_heat": 1.1}, {"branch": 3, "at": "q = (1/15, 0, −1/13)", "equivalent_wavevectors": 2, "frequency_cm-1": 20, "speed_km_per_s": 3.4, "lifetime_ps": 34, "percent_of_heat": 1.0}, {"branch": 3, "at": "q = (1/15, 0, 0)", "equivalent_wavevectors": 2, "frequency_cm-1": 18, "speed_km_per_s": 3.4, "lifetime_ps": 32, "percent_of_heat": 0.9}, {"branch": 3, "at": "q = (0, 0, 1/13)", "equivalent_wavevectors": 2, "frequency_cm-1": 16, "speed_km_per_s": 3.3, "lifetime_ps": 33, "percent_of_heat": 0.9}], "heat_capacity_weighted_anharmonic_linewidth_percent_of_frequency": 6.7, "cubic_forces_at_classical_thermal_displacements_percent_of_harmonic": 27, "four_phonon_percent_of_heat_carrying_phonons_scattering": 13, "tunnelling_percent_of_conductivity": 8}, "structure": {"cell": {"a": 4.495, "b": 3.636, "c": 5.639, "beta": 110.66}, "sites": [["Ge", "2e", 0.2421, 0.25, 0.389], ["S", "2e", 0.1326, 0.25, 0.7771]], "relaxed_in": "r²SCAN+rVV10", "starting_structure": "a calculated one from the Alexandria database"}, "ground_state": {"method": "r²SCAN+rVV10", "program": "dft", "energy_above_hull_meV_per_atom": 50, "magnetic_order": "none"}, "notes_on_the_results": {"notes": ["The direction of the lowest principal value lies 6° from the normal to a and b.", "The conductivity would be 17% higher without four-phonon scattering, and 4% lower in the relaxation-time approximation.", "Our own correction for the longest sound waves, which phono3py's mesh samples poorly, gives 7% of the conductivity.", "Tunnelling isn't calculated again for the mean values without four-phonon scattering, with one isotope of each element and in grains, but is held at 0.16 W/(m K).", "By the fitted force constants, the lowest optical mode at Γ is 83 cm⁻¹, with 90% of its kinetic energy on Ge and 10% on S; and the lowest mode of the waves that double the cell, at q = (0, 0, 1/2), is 34 cm⁻¹, moving the atoms mostly along b, with 73% of its kinetic energy on Ge and 27% on S. Under 40 cm⁻¹ the fit can be off by tens of cm⁻¹, and can hide a weak instability.", "At 600 K its phonons are strongly damped. Heat then also shifts their frequencies, which is left out, and can change the value by a third or more.", "A separate calculation of its harmonic spectrum, by frozen waves, found no imaginary mode at its own wavevectors.", "The remaining notes are on the crystal's structure and ground state.", "Another structure of this formula, a measured one (COD 2107064) in space group Pnma, whose strongest bonds, judged by their lengths, form layers, lies 30 meV per atom below the crystal.", "In r²SCAN+rVV10, a gap as narrow as this crystal's is often half the real one, or less."]}, "run_times": {"this_property": ["Drawing of randomly displaced supercells: 1 s on 4 vCPUs (AMD EPYC).", "r²SCAN+rVV10 single point, 196 runs: from 5 s (16 atoms, 45 k-points) to 41 s (32 atoms, 4×4×4 k-mesh) on 16 vCPUs (AMD EPYC), summing to 49 min.", "r²SCAN DFPT permittivity and Born charges with their ground state (4 atoms, 420 k-points, further k-points of its own for the field's response): 26 s on 16 vCPUs (AMD EPYC).", "phono3py and FourPhonon, phonon Boltzmann transport with three-phonon scattering and randomly sampled four-phonon processes, after a fit of force constants to given forces (4 atoms, 3,705 three-phonon q-points): 8.3 min on 16 vCPUs (AMD EPYC).", "Together these used 15 vCPU-hours."]}}